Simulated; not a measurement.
{"material": "amorphous Zr₇₁Y₁₅Si₁₄ oxide", "family": "amorphous high-κ oxides", "design": {"base": "Zr", "second": "Si", "second_percent": 14, "third": "Y", "third_percent": 15, "fourth": null, "fourth_percent": 0, "nitrogen": 0}, "nominal_atomic_percent": {"O": 65.81, "Si": 4.79, "Y": 5.13, "Zr": 24.27}, "method": "One cell of this glass, which learned potentials quenched from the melt and DFT then relaxed. One cell's values scatter about the glass's. Springs kept the hot anions from pairing. So fast a quench leaves more disorder than a real glass has, and the composition may really crystallise or unmix. VASP then calculated the cells in r²SCAN+rVV10 at one k-point, without spin. A cell counts as relaxed if no force is over 0.15 eV/Å. A learned potential proposes how the ions follow a strain or a field, and directions in which it slides are pinned. That can leave one cell's modulus a fifth too high. The moduli are Voigt's averages, an upper bound. Neighbours are counted within 1.32 times the cation's usual distance to its three nearest anions, and their means are over the cations. The mean bond length averages each kind of bond's median. The formation energy is from the elements' crystals and molecules, whose runs had their own cutoff and k-meshes, with no correction. The electrons' responses are plain r²SCAN's. The spectrum is of independent electrons on a finer mesh, with the empty bands raised by HSE06's shift. Tauc's line is fitted where α is 30,000 to 200,000 per cm, and no gap is given where it ends well below the cells' lowest transitions. The index is at 633 nm, from ε∞ in a finite field, with that spectrum's dispersion.", "check_against_measurements": {"summary": "Against measurements on dense films and bulk glasses of oxides and oxynitrides, this method's mean error, and its root-mean-square error in a change, were: density 1% low and 5% (45 cases); Young's modulus 18% low and 21% (29 cases); index 1% high and 3% (34 cases); dielectric constant κ 3% low and 37% (76 cases); Tauc gap 13% low and 23% (31 cases, and 1 with no value). Over amorphous materials of all sorts, they were 1% high and 2% for 50 bond lengths, and 1% high and 13% for 53 coordination numbers. No formation energy or thermal conductivity was compared.", "properties": {"density": {"bar": "met", "least_change_taken_as_resolved": "12%"}, "Young's modulus": {"bar": "missed, with an error in a change of 21% (23% among films), against a bar of 11% and 64% for predicting no change", "least_change_taken_as_resolved": "26%"}, "refractive index": {"bar": "missed, with an error in a change of 4.1% among films, against a bar of 3.5% and 19% for predicting no change", "least_change_taken_as_resolved": "7%"}, "dielectric constant κ": {"bar": "missed, with an error in a change of 37% (45% among films), against a bar of 15% and 90% for predicting no change", "least_change_taken_as_resolved": "57%"}, "Tauc gap": {"bar": "missed, with an error in a change of 23%, against a bar of 9% and 39% for predicting no change", "least_change_taken_as_resolved": "26%"}, "mean bond length": {"bar": "missed, with an error in a change of 2.7% among films, against a bar of 2% and 22% for predicting no change", "least_change_taken_as_resolved": "4%"}, "mean coordination number": {"bar": "missed, with an error in a change of 13% (15% among films), against a bar of 10% and 69% for predicting no change", "least_change_taken_as_resolved": "17%"}}}, "known_limit": "In the comparison with measurements, five of nine films with much La or Zr had a calculated κ of 1.6 to 1.8 times the measured one, though two of LaLuO₃ had a third too little. So a rise in κ that comes from adding either may not be real.", "atoms_in_the_cell": {"O": 67, "Si": 5, "Y": 6, "Zr": 24}, "density_g_per_cm3": 5.147, "youngs_modulus_gpa": 135.249, "mean_coordination": 6.229, "mean_bond_length_angstrom": 2.12, "formation_energy_ev_per_atom": -3.612, "bulk_modulus_gpa": 122.353, "shear_modulus_gpa": 51.396, "failures": [], "structure_from_the_learned_potential": {"cubic_cell_side_angstrom": 10.851, "positions_angstrom": {"O": [[1.92, 1.435, 2.474], [4.151, 9.575, 10.512], [1.628, 9.091, 1.677], [5.711, 4.63, 3.24], [4.816, 1.868, 3.66], [3.576, 9.483, 7.805], [6.732, 9.569, 4.013], [8.599, 5.297, 6.608], [8.445, 4.616, 0.74], [5.9, 10.486, 8.886], [8.662, 1.669, 0.091], [4.339, 1.432, 0.679], [7.758, 2.321, 6.758], [2.801, 0.776, 4.817], [8.159, 6.556, 9.941], [2.821, 0.921, 9.663], [8.653, 1.101, 2.988], [4.519, 2.006, 7.859], [0.77, 2.752, 4.405], [9.702, 7.239, 1.149], [5.368, 3.643, 5.894], [10.779, 0.824, 8.744], [2.055, 1.859, 7.151], [10.667, 3.174, 1.822], [8.199, 3.698, 3.868], [6.021, 2.461, 9.698], [0.229, 0.331, 4.421], [6.567, 5.695, 5.285], [6.739, 8.313, 1.529], [9.913, 9.899, 1.492], [5.749, 4.965, 8.537], [8.151, 3.931, 8.95], [6.012, 6.101, 0.439], [9.855, 8.954, 9.358], [1.201, 6.528, 2.549], [8.921, 10.8, 5.928], [9.685, 7.586, 6.035], [1.11, 9.374, 6.92], [3.922, 9.026, 4.737], [2.855, 4.271, 8.66], [2.844, 4.044, 5.751], [6.306, 0.239, 1.933], [2.208, 6.927, 7.78], [8.234, 0.49, 8.675], [7.833, 10.064, 0.057], [3.95, 9.743, 2.219], [5.471, 0.494, 5.796], [0.665, 5.914, 10.605], [0.342, 5.285, 6.077], [10.298, 6.377, 8.289], [1.101, 8.537, 4.362], [4.486, 4.159, 0.165], [3.921, 6.918, 2.062], [7.908, 6.255, 3.282], [9.245, 8.824, 3.769], [1.448, 9.758, 9.96], [0.668, 0.956, 0.465], [4.438, 6.639, 6.601], [6.597, 2.895, 1.308], [7.231, 8.947, 6.986], [3.286, 6.87, 10.294], [5.403, 7.919, 9.17], [10.364, 2.681, 6.762], [2.821, 6.591, 4.693], [3.192, 4.326, 3.002], [2.158, 3.19, 0.55], [10.811, 3.67, 9.029]], "Si": [[1.484, 1.322, 4.081], [1.051, 2.286, 1.283], [7.162, 4.95, 3.902], [4.698, 9.403, 8.964], [9.96, 6.136, 6.731]], "Y": [[9.403, 1.933, 4.97], [7.751, 8.548, 9.111], [0.94, 7.719, 9.375], [2.476, 5.411, 0.925], [7.58, 7.855, 5.097], [1.342, 4.902, 4.094]], "Zr": [[8.62, 2.736, 1.821], [2.624, 10.685, 0.632], [4.388, 5.212, 4.93], [1.691, 0.106, 8.22], [10.493, 9.504, 5.463], [4.019, 2.059, 6.022], [9.274, 2.258, 8.373], [6.582, 4.307, 10.414], [7.096, 0.134, 6.992], [1.245, 3.687, 7.319], [7.987, 10.038, 2.328], [2.832, 8.199, 3.153], [4.923, 7.813, 0.622], [4.597, 3.032, 2.086], [5.04, 10.674, 3.767], [6.961, 4.217, 7.067], [6.532, 0.865, 10.833], [3.95, 6.041, 8.533], [2.825, 8.088, 6.232], [9.802, 5.21, 9.954], [9.896, 10.648, 10.407], [10.768, 8.26, 2.422], [7.855, 6.65, 1.242], [3.879, 2.634, 9.668]]}}, "structure_relaxed_by_dft": {"cubic_cell_side_angstrom": 10.828, "positions_angstrom": {"O": [[1.925, 1.425, 2.462], [4.172, 9.589, 10.481], [1.616, 9.082, 1.676], [5.706, 4.616, 3.208], [4.771, 1.872, 3.674], [3.567, 9.466, 7.78], [6.707, 9.53, 4.024], [8.574, 5.274, 6.571], [8.417, 4.611, 0.749], [5.9, 10.482, 8.848], [8.684, 1.707, 0.048], [4.354, 1.427, 0.681], [7.736, 2.298, 6.763], [2.796, 0.741, 4.803], [8.113, 6.529, 9.916], [2.827, 0.925, 9.643], [8.65, 1.105, 2.962], [4.525, 2.013, 7.833], [0.777, 2.737, 4.403], [9.701, 7.204, 1.107], [5.362, 3.633, 5.858], [10.777, 0.825, 8.733], [2.057, 1.853, 7.126], [10.672, 3.199, 1.823], [8.18, 3.679, 3.859], [6.018, 2.463, 9.674], [0.219, 0.319, 4.399], [6.537, 5.684, 5.263], [6.735, 8.31, 1.539], [9.881, 9.867, 1.489], [5.724, 4.957, 8.516], [8.13, 3.936, 8.926], [5.992, 6.112, 0.448], [9.834, 8.925, 9.373], [1.203, 6.524, 2.527], [8.882, 10.774, 5.89], [9.661, 7.567, 6.027], [1.094, 9.352, 6.911], [3.91, 8.991, 4.718], [2.861, 4.279, 8.645], [2.838, 4.034, 5.734], [6.267, 0.252, 1.989], [2.19, 6.907, 7.764], [8.27, 0.441, 8.642], [7.788, 10.087, 0.08], [3.975, 9.657, 2.179], [5.451, 0.481, 5.776], [0.683, 5.884, 10.577], [0.341, 5.269, 6.061], [10.271, 6.351, 8.279], [1.094, 8.519, 4.36], [4.488, 4.158, 0.18], [3.921, 6.874, 2.072], [7.918, 6.236, 3.276], [9.215, 8.798, 3.764], [1.467, 9.737, 9.941], [0.662, 0.954, 0.465], [4.422, 6.641, 6.575], [6.596, 2.858, 1.296], [7.214, 8.918, 6.983], [3.275, 6.893, 10.284], [5.392, 7.908, 9.148], [10.344, 2.672, 6.761], [2.789, 6.57, 4.679], [3.179, 4.313, 2.993], [2.18, 3.17, 0.532], [10.79, 3.646, 9.033]], "Si": [[1.479, 1.302, 4.069], [1.06, 2.286, 1.272], [7.152, 4.938, 3.888], [4.699, 9.396, 8.93], [9.934, 6.116, 6.719]], "Y": [[9.382, 1.933, 4.96], [7.731, 8.542, 9.103], [0.935, 7.704, 9.378], [2.488, 5.391, 0.908], [7.546, 7.829, 5.11], [1.318, 4.888, 4.066]], "Zr": [[8.623, 2.739, 1.796], [2.622, 10.652, 0.632], [4.365, 5.204, 4.906], [1.702, 0.106, 8.198], [10.454, 9.479, 5.459], [4.011, 2.053, 5.994], [9.252, 2.245, 8.382], [6.564, 4.327, 10.389], [7.075, 0.136, 6.983], [1.243, 3.682, 7.307], [7.962, 10.028, 2.354], [2.817, 8.157, 3.138], [4.903, 7.832, 0.652], [4.599, 3.032, 2.097], [5.014, 10.637, 3.77], [6.936, 4.194, 7.053], [6.467, 0.89, 0.027], [3.946, 6.064, 8.512], [2.788, 8.075, 6.205], [9.784, 5.195, 9.945], [9.864, 10.643, 10.387], [10.734, 8.239, 2.413], [7.841, 6.647, 1.238], [3.869, 2.642, 9.639]]}}, "run_times": ["melt and quench on the learned potential PET-MAD-S 1.6 (with VASP's single points, to correct its pressure), 6 runs (97 to 102 atoms): 5,458 to 5,851 s each on 4 vCPUs (AMD EPYC).", "r²SCAN+rVV10 relaxation in VASP, 6 runs (97 to 102 atoms): 229 to 940 s each on 16 vCPUs (AMD EPYC).", "r²SCAN response to a field in VASP, 4 runs (97 to 102 atoms): 972 to 1,698 s each on 16 vCPUs (AMD EPYC).", "r²SCAN+rVV10 force constants in VASP, 4 runs (97 to 102 atoms): 439 to 957 s each on 16 vCPUs (AMD EPYC, Intel Xeon).", "r²SCAN+rVV10 elastic constants in VASP, 6 runs (97 to 102 atoms): 633 to 1,439 s each on 16 vCPUs (AMD EPYC, Intel Xeon).", "HSE06 levels in VASP, 4 runs (97 to 102 atoms): 196 to 360 s each on 16 vCPUs (AMD EPYC, Intel Xeon).", "r²SCAN optical spectrum in VASP, 4 runs (97 to 102 atoms): 664 to 1,038 s each on 16 vCPUs (AMD EPYC, Intel Xeon)."]}